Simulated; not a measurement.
{"formula": "RbNa2Si17", "space_group": "Fd-3m", "property": "band gap", "method": {"name": "HSE06, without phonons or spin–orbit coupling", "program": "dft", "known_error": "In our tests HSE06 closed several narrow gaps, of up to 0.3 eV, and an optical one of 0.75 eV. A zero can also be false where the real crystal has a lower symmetry."}, "structure": {"origin_choice": 2, "cell": {"a": 14.747}, "sites": [["Rb", "8a", 0.125, 0.125, 0.125], ["Na", "16d", 0.5, 0.5, 0.5], ["Si", "8b", 0.375, 0.375, 0.375], ["Si", "32e", 0.2826, 0.2826, 0.2826], ["Si", "96g", 0.0676, 0.0676, 0.8704]], "relaxed_in": "r²SCAN", "starting_structure": "a measured one from the Crystallography Open Database"}, "values": {"band_gap_eV": 0.0}, "ground_state": {"method": "r²SCAN", "program": "dft", "energy_above_hull_meV_per_atom": 0, "band_gap_eV": 0.0, "magnetic_order": "none"}, "notes_on_the_results": {"notes": ["The remaining notes are on the crystal's structure and ground state.", "The ground state's Fermi level lies about 0.9 eV above a gap of about 1.0 eV, with 6 electrons between them for every 40 atoms."]}, "run_times": {"this_property": ["HSE06 single point with band energies (40 atoms, 3×3×3 k-mesh, bands at 7 k-points): 61 s on 32 vCPUs (AMD EPYC)."]}}